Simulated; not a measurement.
{"conductor": "RuAl (CsCl type)", "space_group": "Pm-3m (221)", "shape": "a free-standing wire along [100]", "atoms_in_the_bare_cut's_repeat": "Al30Ru30", "nominal_diameter_nm_at_r²SCAN's_lattice": 1.84, "series": ["The wires of RuAl (CsCl type) along [100]"], "about": "The ballistic conductance counts the channels that are open along the current, with the atoms at rest. It's the most that this perfect periodic structure could pass, with ideal contacts, and isn't a resistivity: a real line conducts far less once it's longer than a mean free path, and roughness can scatter its surface's states most.", "method": "Plane-wave PAW DFT in VASP, in r²SCAN, PBEsol and RPBE, at 450 eV, with the datasets Al and Ru_pv, about 11 Å of vacuum and no dipole correction. The structure is r²SCAN's, and in PBEsol and RPBE it's scaled evenly to that method's own bulk volume, without being relaxed again. The self-consistent run, which gives the work function, has a Gaussian smearing of 0.06 eV, and k-points that span 60 Å or more. In its fixed potential we took the bands and their slopes at 66 k-points in r²SCAN, on a mesh that is 3 times as fine near the Fermi level. Our own script then continued each level linearly across its cell of that mesh, found the chemical potential at 300 K, and averaged the number of open channels over the electrons' energies. The bulk's values are calculated likewise, along the same direction. The nominal diameter and cross-section are those of a cylinder that holds the conductor's atoms at the bulk's mean volume for an atom. The excess energy is at 0 K, over as much of the bulk crystal as its atoms make. 1 fΩ m² is 10⁻¹⁵ Ω m², and one quantum is 77.5 µS.", "structure_found_by": "Of the round cuts of about this diameter through the crystal, we took the one that breaks the fewest bonds for its girth and keeps near the formula, by a count of bonds and not by DFT. It keeps r²SCAN's bulk lattice along its axis, in the shortest repeat. PBEsol relaxed all its atoms, both as cut and from a shaken start with no symmetry. The shaken one ended no lower, to within 15 meV, so r²SCAN then relaxed the other. Longer repeats and other packings weren't searched, so it needn't be the lowest form, and a real wire might reconstruct or break up. r²SCAN's relaxation has 0.1 eV of smearing, and k-points that span 40 Å or more. With those it also tried a start with parallel moments and one with mixed signs. The cell is 0.255 eV lower with moments, so it was relaxed again with them, and the other methods start from those. Each method's final run also started from larger moments, whose state is taken, with no further relaxation, if it's over 3 meV lower. Another magnetic order may be lower still.", "tests": "Our sums gave free electrons' exact conductance within 1% in one, two and three dimensions, but they can miscount at a node or a small gap, usually upwards, unless the mesh there is very fine. Several metals' bulk conductances are within about 1% of those that a second code, our DFT code, gave by another method, and CoSi's and CuAl2's within 3%. A finer mesh moved most tested bulks' by at most about 1%. In six wires, of Cu, Ru, Mo, NiAl, CoSi and NbAs, a cutoff of 600 eV, 5 Å more vacuum or denser k-points in the self-consistent run moved r²SCAN's conductance by at most 1.3%, its excess energy by 0.2% and its work function by 0.09 eV (2%). Two other settings matter more. ", "lab_check": "The conductance hasn't been checked against measurements. The work functions missed our check, on 24 clean faces of ten elements, in films of 1.5 nm or more, against Derry, Kern and Worth's recommended values (as arXiv:1902.07811 quotes them). On average r²SCAN's were 0.28 eV (5.9%) off, PBEsol's 0.20 eV (4.2%) and RPBE's 0.41 eV (8.7%), mostly too low, where our mark was 5%. Their changes between faces were 38 to 43% off, against a mark of 35%, though about 89% had the right sign.", "doubts": ["Some of these results are doubtful; see the notes after them."], "results": {"r²SCAN": {"ballistic_conductance_along": {"[100]": {"in_quanta_of_2e2_over_h": 33.0, "per_area_of_the_cross_section_per_fOhm_m2": 0.957, "the_bulk's_per_fOhm_m2": 1.27, "over_the_bulk's": 0.755, "quanta_with_the_chemical_potential_shifted_by_eV": {"-0.2": 34.9, "-0.1": 31.8, "+0.1": 30.9, "+0.2": 28.9}, "percent_in_the_up_spin": 50, "conductivity_over_the_bulk's_if_all_states_had_one_lifetime": 0.561}}, "density_of_states_at_the_chemical_potential_per_eV_and_atom_of_the_conductor": 0.677, "the_bulk's_density_of_states": 0.773, "work_function_eV": 4.36, "excess_energy_eV_per_atom": 0.475, "excess_energy_per_nominal_surface_J_m2": 2.64, "moments_in_the_atoms'_spheres_muB": {"least": -1.16, "most": 1.16, "sum": 0.0}}, "PBEsol": {"lengths_scaled_by": 0.9978, "ballistic_conductance_along": {"[100]": {"in_quanta_of_2e2_over_h": 34.8, "per_area_of_the_cross_section_per_fOhm_m2": 1.01, "the_bulk's_per_fOhm_m2": 1.28, "over_the_bulk's": 0.792, "quanta_with_the_chemical_potential_shifted_by_eV": {"-0.2": 38.3, "-0.1": 36.5, "+0.1": 35.7, "+0.2": 34.1}, "conductivity_over_the_bulk's_if_all_states_had_one_lifetime": 0.596}}, "density_of_states_at_the_chemical_potential_per_eV_and_atom_of_the_conductor": 0.851, "the_bulk's_density_of_states": 0.794, "work_function_eV": 4.38, "excess_energy_eV_per_atom": 0.497, "excess_energy_per_nominal_surface_J_m2": 2.78, "moments_in_the_atoms'_spheres_muB": "none"}, "RPBE": {"lengths_scaled_by": 1.0125, "ballistic_conductance_along": {"[100]": {"in_quanta_of_2e2_over_h": 34.9, "per_area_of_the_cross_section_per_fOhm_m2": 0.988, "the_bulk's_per_fOhm_m2": 1.24, "over_the_bulk's": 0.796, "quanta_with_the_chemical_potential_shifted_by_eV": {"-0.2": 37.8, "-0.1": 35.4, "+0.1": 32.7, "+0.2": 31.7}, "percent_in_the_up_spin": 50, "conductivity_over_the_bulk's_if_all_states_had_one_lifetime": 0.584}}, "density_of_states_at_the_chemical_potential_per_eV_and_atom_of_the_conductor": 0.865, "the_bulk's_density_of_states": 0.855, "work_function_eV": 4.2, "excess_energy_eV_per_atom": 0.418, "excess_energy_per_nominal_surface_J_m2": 2.27, "moments_in_the_atoms'_spheres_muB": {"least": -0.75, "most": 0.75, "sum": 0.0}}}, "agreement_on_the_conductance_per_area": {"[100]": {"range_across_methods_as_percent_of_their_mean": 6, "it_is": "below the bulk's in every method"}}, "inside_the_wire": {"about": "In r²SCAN. The shares of the conductance along [100] weigh each state by its projections on the atoms' spheres, which favour d orbitals.", "a_bond_joins_atoms_of_the_ideal_cut_within_A": 3.1, "percent_of_the_bulk's_bonds_lost": 14, "mean_change_in_a_bond's_length_percent": -0.8, "widest_distance_across_between_nuclei_A": 17.8, "percent_of_atoms_that_lost_a_bond": 47, "percent_of_the_conductance_on_those": 45}, "structure_in_r²SCAN": {"repeat_A": [[2.983, 0.0, 0.0]], "currents'_directions": {"[100]": [1.0, 0.0, 0.0]}, "atoms_A": [["Ru", 0.0, 7.275, 11.109], ["Al", 1.492, 8.752, 12.601], ["Al", 1.492, 5.798, 12.6], ["Ru", 0.0, 7.275, 14.092], ["Al", 1.492, 8.756, 9.611], ["Al", 1.492, 5.793, 9.611], ["Ru", 0.0, 10.236, 11.099], ["Ru", 0.0, 4.314, 11.099], ["Ru", 0.0, 10.236, 14.103], ["Ru", 0.0, 4.314, 14.102], ["Al", 1.492, 8.757, 15.59], ["Al", 1.492, 5.794, 15.59], ["Ru", 0.0, 7.275, 8.129], ["Al", 1.492, 11.68, 12.601], ["Al", 1.492, 2.87, 12.6], ["Ru", 0.0, 7.275, 17.073], ["Ru", 0.0, 10.238, 8.145], ["Ru", 0.0, 4.311, 8.144], ["Al", 1.492, 11.717, 9.595], ["Al", 1.492, 2.833, 9.595], ["Al", 1.492, 11.717, 15.606], ["Al", 1.492, 2.833, 15.607], ["Ru", 0.0, 10.239, 17.057], ["Ru", 0.0, 4.312, 17.057], ["Al", 1.492, 8.762, 6.669], ["Al", 1.492, 5.789, 6.668], ["Ru", 0.0, 13.154, 11.098], ["Ru", 0.0, 1.393, 11.098], ["Ru", 0.0, 13.157, 14.104], ["Ru", 0.0, 1.396, 14.103], ["Al", 1.492, 8.761, 18.533], ["Al", 1.492, 5.788, 18.533], ["Ru", 0.0, 7.275, 5.095], ["Al", 1.492, 11.775, 6.714], ["Al", 1.492, 2.775, 6.712], ["Ru", 0.0, 13.267, 8.156], ["Ru", 0.0, 1.285, 8.156], ["Al", 1.492, 14.486, 12.6], ["Al", 1.492, 0.064, 12.601], ["Ru", 0.0, 13.265, 17.046], ["Ru", 0.0, 1.283, 17.046], ["Al", 1.492, 11.775, 18.489], ["Al", 1.492, 2.775, 18.487], ["Ru", 0.0, 7.275, 20.106], ["Ru", 0.0, 10.327, 5.234], ["Ru", 0.0, 4.223, 5.234], ["Al", 1.492, 14.668, 9.674], ["Al", 1.492, -0.12, 9.674], ["Al", 1.492, 14.67, 15.528], ["Al", 1.492, -0.118, 15.528], ["Ru", 0.0, 10.327, 19.968], ["Ru", 0.0, 4.223, 19.967], ["Al", 1.492, 8.878, 3.916], ["Al", 1.492, 5.672, 3.916], ["Ru", 0.0, 16.068, 11.321], ["Ru", 0.0, -1.518, 11.323], ["Ru", 0.0, 16.068, 13.879], ["Ru", 0.0, -1.518, 13.88], ["Al", 1.492, 8.878, 21.286], ["Al", 1.492, 5.672, 21.286]], "their_moments_muB": [0.01, 0.0, 0.0, -0.01, 0.0, 0.0, 0.06, 0.0, 0.0, -0.06, 0.0, 0.0, -0.01, 0.0, 0.0, 0.01, 0.01, 0.01, 0.0, -0.01, 0.01, 0.0, -0.01, -0.01, 0.0, 0.0, -0.06, 0.13, -0.13, 0.06, 0.0, 0.0, 0.0, 0.0, 0.0, 0.28, 0.26, 0.02, -0.02, -0.26, -0.28, 0.0, 0.0, 0.0, -0.19, -0.17, 0.01, -0.02, 0.02, -0.01, 0.17, 0.19, 0.0, 0.0, -1.14, 1.13, -1.13, 1.14, 0.0, 0.0]}, "notes_on_the_results": {"doubts": ["It has moments in r²SCAN, unlike the bulk in these runs. r²SCAN tends to overestimate a metal's moments, so they may be too large or spurious.", "The methods differ by over half on the largest moment, which is part of their spread."]}, "run_times": ["r²SCAN relaxation of a bulk crystal, in VASP (2 atoms): 20 s on 16 vCPUs (AMD EPYC).", "r²SCAN bands of a bulk crystal, in VASP (2 atoms): 431 s on 16 vCPUs (Intel Xeon).", "PBEsol relaxation of a bulk crystal, in VASP, 2 runs (2 atoms): 6 to 12 s each on 16 vCPUs (AMD EPYC, Intel Xeon).", "PBEsol bands of a bulk crystal, in VASP (2 atoms): 132 s on 16 vCPUs (Intel Xeon).", "RPBE relaxation of a bulk crystal, in VASP, 2 runs (2 atoms): 7 to 16 s each on 16 vCPUs (AMD EPYC).", "RPBE bands of a bulk crystal, in VASP (2 atoms): 176 s on 16 vCPUs (Intel Xeon).", "PBEsol relaxation of a wire, in VASP, 2 runs (60 atoms): 3,374 to 5,235 s each on 32 vCPUs (AMD EPYC, Intel Xeon).", "r²SCAN relaxation of a wire, in VASP, 2 runs (60 atoms): 4,518 to 8,259 s each on 32 vCPUs (AMD EPYC, Intel Xeon).", "r²SCAN single point of a wire, in VASP, 3 runs (60 atoms): 3,452 to 7,581 s each on 32 vCPUs (AMD EPYC, Intel Xeon).", "r²SCAN bands of a wire, in VASP (60 atoms): 30,549 s on 32 vCPUs (AMD EPYC).", "r²SCAN single point of a bulk crystal, in VASP (2 atoms): 65 s on 16 vCPUs (AMD EPYC).", "PBEsol bands of a wire, in VASP (60 atoms): 15,664 s on 32 vCPUs (AMD EPYC).", "PBEsol single point of a wire, in VASP (60 atoms): 4,131 s on 32 vCPUs (Intel Xeon).", "PBEsol single point of a bulk crystal, in VASP (2 atoms): 18 s on 16 vCPUs (AMD EPYC).", "RPBE bands of a wire, in VASP (60 atoms): 17,640 s on 32 vCPUs (AMD EPYC).", "RPBE single point of a wire, in VASP (60 atoms): 4,447 s on 32 vCPUs (AMD EPYC).", "RPBE single point of a bulk crystal, in VASP (2 atoms): 31 s on 16 vCPUs (AMD EPYC)."]}